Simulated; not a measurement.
{"material": "amorphous SiO₂/largely crystalline HfO₂ with an oxide layer of 75% Sm and 25% Zr", "family": "dipole layers between amorphous silica and largely crystalline hafnia", "design": {"dopant": "Zr", "codopant": "Sm", "share": 75}, "added_cations_1e14_per_cm2": {"Sm": 5.44, "Zr": 1.81}, "method": "Learned potentials made this structure. NEP89 quenched the two films, and PET-MAD relaxed them, and then, with every mass set to 25 u, melted the middle of the stack at 5000 K, held it at 3200 K for 4.5 ps, cooled it to 1400 K in 9 ps and then to 100 K, and relaxed it. r²SCAN in our DFT code at 500 eV (PAW, Γ point, dipole correction) then relaxed it for up to 12 steps, towards 0.12 eV/Å. Atoms tagged 0 stayed where the potentials put them, and those tagged 2 moved as one body. The undoped stacks' and crystalline oxides' values were calculated beforehand in our DFT code, with the same PAW files. A threshold shift is the vacuum step of a blank, which is the same stack with a layer of HfO₂, less this stack's. The learned potential is poor for open 4f shells, so it melted Y in place of Sm, and only the DFT relaxation tells the two apart. There Sm is trivalent, with its 4f electrons held in the core, so their levels are left out of the gap.", "check_against_measurements": "This method missed its check: for six elements, differences between mean shifts were 0.32 V off, where 0.25 was allowed and predicting no change gives 0.44. That supports a large change's direction, and not its size. The other quantities are unchecked. No measured shift was compared for Sm. No measured shift was compared for Zr.", "limits": "There is no silicon channel, gate metal or fixed charge, and the layer was put at the interface by hand. The potentials have no explicit long-range electrostatics. PET-MAD's energies favour large dipoles more than r²SCAN's do, so it probably exaggerates differences between layers. The slab's free faces can set its gap. The melt's height is fixed by an assumed volume for each oxide, which the added thickness mostly repeats.", "note": "This is one small glass. Its step scatters from glass to glass by 0.6 to 1.2 V, depending on the layer, so only the mean of many is a prediction. A state's shares are as our DFT code divides it among the atoms, and another division would give other shares.", "caution": "Some of these results are doubtful; see the notes after them.", "zero_of_the_shifts": "The blank only adds HfO₂ to HfO₂, which should shift nothing, yet its vacuum step lies 0.26 ± 0.05 V from that of the stack with no layer, for an unknown cause. So the zero of these shifts is unsure by about that much, and those from the blank were mostly more negative than the measured ones.", "threshold_shift_of_all_cells_V": {"mean": -0.406, "standard_error": 0.067, "cells": 128, "mean_from_the_stack_with_no_layer": -0.142}, "r2SCAN": {"vacuum_step_hafnia_less_silica_eV": -1.844, "slab_gap_eV": 3.87, "highest_filled_state_shares": {"Si": 0.02, "O": 0.95, "Hf": 0.0, "Sm": 0.02, "Zr": 0.0}, "lowest_empty_state_shares": {"Si": 0.0, "O": 0.39, "Hf": 0.6, "Sm": 0.0, "Zr": 0.0}, "threshold_shift_V": 0.049, "largest_force_left_eV_per_angstrom": 1.163, "dopants": {"Sm": {"effective_coordination_number": 5.16, "oxygen_bond_angstrom": 2.319, "share_of_its_oxygens_on_Si": 0.77, "share_of_its_oxygens_on_Hf": 0.35}, "Zr": {"effective_coordination_number": 5.85, "oxygen_bond_angstrom": 2.113, "share_of_its_oxygens_on_Si": 0.18, "share_of_its_oxygens_on_Hf": 0.64}}, "Si_O_Si_bridges": 38, "oxygens_on_one_Si": 20, "O_O_bonds": 0}, "structure_from_the_learned_potentials": {"cell_angstrom": [10.5, 10.5, 29.0], "elements": "Si O O Si O O Si O O O O O O O O O O O Si Si O Si O O O O Si Si O O Si O O Si Si O Si O Si Si O O O O Si Si O O O O O O O Si Si O O O Si Si Si O O Si O O O Si O O O Si O O O O Hf O O O O Hf O O O O Hf O O O O O O Hf O Hf O O Hf O O O O Hf Hf Hf Hf Hf O Hf Hf Hf Hf O Hf Hf Hf O Hf O O O O Hf O Hf O O O O O O O O O O Hf O O Hf O Hf O O O Sm O Sm O Zr O Sm O Sm O O Sm O O O O Zr O O Sm", "tags": "001001101000110110010000100110111011001001111000011011011100100101110101111211211112112222121222212212221121211121221122111221112212122211222112111111111111111111111", "positions_angstrom": [[9.808, 4.388, 5.9], [6.827, 3.411, 7.694], [1.264, 6.315, 14.287], [0.954, 9.727, 6.348], [6.502, 7.398, 5.352], [4.933, 6.767, 9.739], [2.914, 4.47, 9.036], [2.878, 5.903, 8.256], [8.457, 8.028, 9.637], [0.759, 0.532, 5.362], [5.803, 4.938, 5.904], [9.678, 7.114, 7.355], [0.947, 3.889, 13.702], [9.743, 0.614, 14.755], [9.866, 4.404, 7.515], [3.149, 8.436, 9.047], [5.776, 9.712, 13.25], [4.779, 7.23, 7.189], [6.358, 0.833, 6.336], [8.712, 9.486, 10.37], [8.28, 4.0, 5.506], [10.03, 7.358, 5.792], [0.396, 3.266, 5.407], [7.738, 0.859, 7.234], [6.052, 4.556, 10.253], [0.888, 8.255, 5.666], [6.811, 3.658, 6.097], [0.997, 8.848, 12.02], [0.786, 9.364, 13.568], [4.859, 0.7, 7.052], [10.246, 4.234, 9.107], [3.37, 4.807, 10.603], [1.087, 7.252, 11.841], [3.263, 0.778, 7.486], [5.845, 3.386, 9.045], [0.623, 3.011, 18.546], [3.914, 7.117, 8.532], [10.159, 9.804, 7.37], [6.137, 9.203, 11.776], [6.037, 6.415, 6.547], [4.265, 3.652, 8.513], [9.435, 3.069, 9.872], [6.248, 2.088, 9.867], [1.418, 3.884, 9.089], [4.903, 5.573, 10.828], [0.844, 1.93, 6.212], [7.196, 6.24, 7.705], [6.655, 10.052, 5.354], [10.175, 5.834, 5.226], [2.176, 9.646, 11.207], [9.897, 5.606, 9.901], [2.39, 1.992, 6.775], [8.768, 8.628, 14.068], [3.388, 9.684, 10.072], [7.415, 8.677, 5.749], [9.958, 9.13, 11.336], [4.957, 7.587, 17.921], [3.272, 0.549, 9.138], [9.21, 0.554, 7.881], [8.287, 7.394, 8.124], [4.09, 7.483, 16.543], [6.299, 2.237, 5.491], [8.869, 8.301, 5.104], [9.973, 9.512, 14.636], [10.222, 1.77, 7.412], [9.341, 2.879, 15.84], [7.42, 10.13, 11.116], [0.053, 5.146, 14.257], [7.6, 8.695, 7.391], [9.085, 0.296, 9.48], [2.43, 9.941, 7.016], [8.627, 1.862, 14.745], [6.247, 2.622, 20.104], [3.026, 8.69, 16.502], [4.679, 6.013, 12.331], [6.303, 8.971, 23.884], [5.524, 0.856, 16.204], [10.287, 8.973, 16.172], [2.805, 8.974, 23.886], [5.438, 2.096, 17.844], [6.122, 9.396, 16.31], [9.745, 9.337, 18.325], [8.308, 2.81, 18.491], [4.55, 6.569, 21.882], [1.091, 0.142, 18.212], [6.316, 7.82, 19.945], [4.548, 2.571, 23.458], [9.802, 6.532, 23.843], [1.052, 9.293, 22.073], [2.802, 3.719, 23.896], [0.994, 8.127, 18.264], [6.299, 1.278, 23.829], [8.018, 0.021, 18.228], [2.802, 10.408, 22.353], [1.044, 1.323, 21.873], [6.304, 10.409, 22.356], [4.548, 1.318, 21.872], [0.844, 5.516, 18.146], [9.803, 10.413, 22.359], [9.803, 8.976, 23.891], [9.814, 5.514, 20.293], [4.553, 9.291, 22.067], [8.052, 1.322, 21.877], [4.554, 7.825, 23.463], [1.16, 1.446, 19.721], [7.896, 1.358, 19.761], [1.049, 2.571, 23.463], [2.466, 4.226, 18.478], [6.297, 3.72, 23.886], [0.928, 6.766, 19.821], [8.126, 6.668, 19.704], [9.64, 4.037, 17.459], [8.055, 7.825, 23.463], [6.39, 5.344, 20.164], [6.3, 5.159, 22.362], [2.8, 5.16, 22.368], [4.619, 6.549, 19.745], [6.156, 4.202, 16.399], [1.052, 7.827, 23.468], [9.8, 1.28, 23.834], [2.968, 7.863, 19.768], [2.796, 0.148, 20.196], [9.745, 8.076, 19.968], [9.802, 5.162, 22.369], [8.055, 6.571, 21.881], [2.701, 9.371, 18.477], [9.805, 0.452, 20.11], [6.293, 0.039, 20.148], [8.053, 4.045, 22.076], [8.056, 9.294, 22.071], [2.672, 5.405, 20.212], [2.802, 6.532, 23.839], [4.993, 6.878, 15.335], [2.798, 1.278, 23.824], [1.051, 4.046, 22.081], [6.305, 6.529, 23.834], [6.423, 9.136, 18.397], [3.078, 6.185, 16.741], [4.547, 4.042, 22.071], [8.05, 2.573, 23.463], [9.799, 3.722, 23.895], [4.658, 1.391, 19.653], [4.507, 4.868, 18.453], [1.048, 6.574, 21.885], [7.182, 1.418, 15.35], [8.025, 2.071, 11.079], [3.64, 4.072, 14.15], [6.687, 8.214, 14.411], [9.338, 5.506, 13.288], [4.42, 4.759, 15.844], [6.936, 7.789, 11.991], [2.572, 5.472, 12.725], [2.954, 2.586, 19.566], [1.015, 7.037, 16.334], [8.44, 2.275, 13.192], [4.537, 10.309, 18.242], [2.272, 2.489, 14.872], [8.137, 5.287, 18.144], [3.921, 1.213, 15.212], [10.154, 5.285, 15.852], [8.139, 8.012, 18.057], [6.466, 3.957, 18.439], [2.84, 3.548, 16.63], [4.851, 9.484, 10.774], [9.271, 6.725, 11.592]]}, "structure_after_r2SCAN": {"cell_angstrom": [10.5, 10.5, 29.0], "elements": "Si O O Si O O Si O O O O O O O O O O O Si Si O Si O O O O Si Si O O Si O O Si Si O Si O Si Si O O O O Si Si O O O O O O O Si Si O O O Si Si Si O O Si O O O Si O O O Si O O O O Hf O O O O Hf O O O O Hf O O O O O O Hf O Hf O O Hf O O O O Hf Hf Hf Hf Hf O Hf Hf Hf Hf O Hf Hf Hf O Hf O O O O Hf O Hf O O O O O O O O O O Hf O O Hf O Hf O O O Sm O Sm O Zr O Sm O Sm O O Sm O O O O Zr O O Sm", "tags": "001001101000110110010000100110111011001001111000011011011100100101110101111211211112112222121222212212221121211121221122111221112212122211222112111111111111111111111", "positions_angstrom": [[9.808, 4.388, 5.9], [6.827, 3.411, 7.694], [0.216, 5.568, 13.347], [0.954, 9.727, 6.348], [6.502, 7.398, 5.352], [4.93, 6.69, 9.712], [2.93, 4.452, 8.97], [2.878, 5.903, 8.256], [8.516, 7.948, 9.641], [0.759, 0.532, 5.362], [5.803, 4.938, 5.904], [9.678, 7.114, 7.355], [0.511, 3.097, 13.084], [9.298, -0.214, 14.038], [9.866, 4.404, 7.515], [3.191, 8.449, 9.07], [5.79, 9.273, 13.251], [4.779, 7.23, 7.189], [6.358, 0.833, 6.336], [8.764, 9.433, 10.372], [8.28, 4.0, 5.506], [10.03, 7.358, 5.792], [0.396, 3.266, 5.407], [7.738, 0.859, 7.234], [6.102, 4.468, 10.241], [0.888, 8.255, 5.666], [6.811, 3.658, 6.097], [1.095, 8.659, 11.853], [0.739, 8.857, 13.456], [4.859, 0.7, 7.052], [10.375, 4.107, 9.034], [3.415, 4.74, 10.536], [1.382, 7.12, 11.609], [3.263, 0.778, 7.486], [5.819, 3.315, 9.003], [0.254, 1.993, 18.15], [3.914, 7.117, 8.532], [10.159, 9.804, 7.37], [6.138, 9.075, 11.7], [6.037, 6.415, 6.547], [4.265, 3.652, 8.513], [9.545, 2.957, 9.772], [6.179, 1.998, 9.794], [1.515, 3.718, 8.96], [4.946, 5.506, 10.795], [0.844, 1.93, 6.212], [7.196, 6.24, 7.705], [6.655, 10.052, 5.354], [10.175, 5.834, 5.226], [2.227, 9.684, 11.242], [10.248, 5.46, 9.879], [2.39, 1.992, 6.775], [8.708, 7.671, 13.571], [3.422, 9.717, 10.066], [7.415, 8.677, 5.749], [10.093, 9.043, 11.213], [4.248, 6.606, 17.337], [3.26, 0.569, 9.137], [9.21, 0.554, 7.881], [8.287, 7.394, 8.124], [3.563, 6.429, 15.857], [6.299, 2.237, 5.491], [8.869, 8.301, 5.104], [9.72, 8.756, 14.199], [10.222, 1.77, 7.412], [9.382, 1.707, 15.687], [7.484, 9.949, 11.219], [-0.689, 4.118, 13.506], [7.6, 8.695, 7.391], [9.041, 0.236, 9.461], [2.43, 9.941, 7.016], [8.404, 1.094, 14.515], [5.835, 1.49, 19.437], [2.556, 7.683, 15.75], [4.71, 5.854, 12.318], [5.917, 7.797, 23.208], [5.247, -0.275, 15.362], [9.887, 8.226, 15.724], [2.419, 7.8, 23.21], [5.132, 0.946, 17.128], [5.769, 8.261, 15.711], [9.375, 8.322, 17.795], [7.974, 1.848, 18.023], [4.163, 5.394, 21.205], [0.779, -0.952, 17.599], [5.879, 6.659, 19.213], [4.162, 1.397, 22.782], [9.415, 5.358, 23.166], [0.665, 8.119, 21.396], [2.415, 2.545, 23.219], [0.586, 7.038, 17.638], [5.913, 0.104, 23.152], [7.623, -1.04, 17.593], [2.416, 9.234, 21.676], [0.658, 0.149, 21.196], [5.917, 9.235, 21.679], [4.161, 0.144, 21.196], [0.472, 4.443, 17.421], [9.416, 9.238, 21.682], [9.417, 7.802, 23.214], [9.418, 4.329, 19.565], [4.166, 8.117, 21.39], [7.666, 0.148, 21.2], [4.167, 6.651, 22.786], [0.829, 0.319, 19.094], [7.501, 0.281, 19.111], [0.663, 1.396, 22.786], [2.054, 3.054, 17.832], [5.91, 2.545, 23.209], [0.54, 5.656, 19.16], [7.714, 5.58, 19.049], [9.318, 3.122, 17.057], [7.668, 6.651, 22.787], [5.936, 4.192, 19.494], [5.914, 3.985, 21.685], [2.414, 3.986, 21.692], [4.187, 5.42, 19.076], [5.84, 3.132, 15.767], [0.666, 6.653, 22.791], [9.413, 0.106, 23.157], [2.494, 6.716, 19.213], [2.447, -1.015, 19.548], [9.369, 6.928, 19.378], [9.415, 3.988, 21.693], [7.669, 5.397, 21.204], [2.358, 8.206, 17.842], [9.431, -0.688, 19.448], [5.911, -1.105, 19.486], [7.666, 2.871, 21.399], [7.669, 8.12, 21.394], [2.295, 4.234, 19.534], [2.416, 5.358, 23.162], [4.682, 5.761, 14.894], [2.411, 0.103, 23.147], [0.664, 2.872, 21.404], [5.918, 5.355, 23.157], [6.027, 8.056, 17.728], [2.496, 5.162, 15.748], [4.161, 2.868, 21.394], [7.664, 1.399, 22.786], [9.413, 2.548, 23.218], [4.298, 0.24, 18.941], [4.067, 3.849, 17.64], [0.661, 5.399, 21.208], [6.986, 0.609, 15.069], [7.929, 2.5, 11.159], [3.261, 3.261, 13.516], [6.305, 7.072, 13.778], [8.624, 4.414, 12.407], [4.059, 3.651, 15.289], [6.684, 7.541, 11.615], [2.282, 5.002, 12.477], [2.629, 1.422, 18.859], [0.386, 6.055, 15.604], [8.302, 2.058, 13.246], [4.136, 9.209, 17.557], [1.843, 1.48, 14.076], [7.672, 4.28, 17.48], [3.716, 0.456, 14.443], [9.483, 4.272, 15.124], [7.785, 6.962, 17.456], [6.081, 2.833, 17.764], [2.398, 2.47, 15.975], [4.874, 9.565, 10.771], [9.364, 6.443, 11.555]]}, "notes_on_the_results": {"known_limit": "Where our DFT code holds a lanthanide's 4f shell in the core, it uses pslibrary's PAW files with an added f projector. That projector was set by agreement with VASP, so a repeat in VASP isn't wholly independent. "}, "run_times": ["melt and quench of 2 cells with the learned potential PET-MAD, 64 runs (165 atoms): 2,221 to 6,675 s each on 4 vCPUs (AMD EPYC, Intel Xeon).", "r²SCAN relaxation in our DFT code, 128 runs (165 atoms): 161 to 1,222 s each on 16 vCPUs (AMD EPYC, Intel Xeon).", "HSE06 single point in our DFT code, 4 runs (165 atoms): 526 to 1,057 s each on 16 vCPUs (AMD EPYC, Intel Xeon)."]}